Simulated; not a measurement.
{"formula": "AcCuIrO5", "space_group": "P-1", "property": "orbital make-up of the electronic states", "method": {"name": "r²SCAN+U (U = 3 eV on Cu), with Löwdin's projections of the states", "program": "our DFT code", "known_error": "In our tests on eleven compounds of Cr to Ni, VASP's U, which acts on other orbitals than our DFT code's, gave the d states 1 to 9 points more of the valence edge, in one made the lowest empty state another band's, and moved the d states' centre up by up to 0.4 eV and the anion's p down by up to 0.6 in the five where those were compared, while another choice of orbitals often changes a share by 10 to 60% of itself."}, "notes": ["Our DFT code projects the states on free atoms' orbitals, made orthogonal by Löwdin's method, and our own script averages over energy, so counts and shares are approximate.", "A shell's centre is the mean energy of the middle 80% of its filled states, over all its element's atoms, and its marks are the means around their 10% and 90% points. Its count includes its share of the bonds, so a formally empty shell has one too.", "What a shell has below the lowest energy that is counted, as in the 2s bands of N, O and F, is left out, so its count can be short.", "Energies are from the valence-band top, and states are counted down to −12 eV. A shell may have gaps between its marks, so its centre is a mean and needn't be a level. Weight in a distant band can pull a mark far out, and the centre too.", "The U lowers the filled states of the shell that it acts on and raises the empty ones, so these figures depend on its size.", "The shares of the highest filled and the lowest empty state are means over any states that are degenerate with them. Those within 0.3 eV can differ, since a flatter band nearby can outweigh that state.", "The rest of the states lies in shells that aren't named, such as most elements' outer s, or in no orbital, as between the atoms. Most metals' empty p shells aren't projected on, so their neighbours' counts and shares take in part of that weight.", "The d shell of Ac is wide enough to take in part of the neighbours' states, so its weight in the filled states can be too high.", "The f shell of Ac is empty in the free atom, so its count is mixed in from other states, and its weight in the filled states depends much on the projection.", "These states are calculated without spin–orbit coupling, which would split Ir 5d.", "The remaining notes are on the crystal's structure and ground state.", "The magnetic orders were compared without spin–orbit coupling, which is strong on Ir, and can change which is lowest.", "r²SCAN+U can choose the wrong magnetic order, or give one to a crystal that really has none.", "Where Cu is beyond divalent, the gap and the moments can be false: r²SCAN with a U gave both to LaCuO₃, whose films are paramagnetic metals (Wang et al., arXiv:2504.07369, 2025).", "With a U, an order of the d orbitals can distort a crystal far more than it really does."], "caution": "The crystal's structure or ground state is in some doubt; see the notes after the results.", "structure": {"cell": {"a": 5.368, "b": 5.892, "c": 7.058, "alpha": 98.06, "beta": 93.35, "gamma": 112.78}, "sites": [["Cu", "2i", 0.4177, 0.8095, 0.3081], ["Ac", "2i", 0.3145, 0.6276, 0.7807], ["Ir", "1a", 0, 0, 0], ["Ir", "1b", 0, 0, 0.5], ["O", "2i", 0.0915, 0.7208, 0.4268], ["O", "2i", 0.183, 0.0268, 0.7609], ["O", "2i", 0.2197, 0.3534, 0.0809], ["O", "2i", 0.2936, 0.9081, 0.0952], ["O", "2i", 0.3782, 0.2383, 0.4849]], "relaxed_in": "r²SCAN+U (U = 3 eV on Cu)", "starting_structure": "a calculated one from the Alexandria database"}, "values": {"filled_shells": {"Cu 3d": {"electrons_per_atom": 9.2, "centre_eV": -4.05, "lower_mark_eV": -6.1, "upper_mark_eV": -2.0}, "Ac 6d": {"electrons_per_atom": 1.0, "centre_eV": -3.97, "lower_mark_eV": -6.7, "upper_mark_eV": -1.4}, "Ac 5f": {"electrons_per_atom": 0.4, "centre_eV": -3.58, "lower_mark_eV": -6.5, "upper_mark_eV": -1.2}, "Ir 5d": {"electrons_per_atom": 6.3, "centre_eV": -4.23, "lower_mark_eV": -7.2, "upper_mark_eV": -0.5}, "O 2p": {"electrons_per_atom": 4.8, "centre_eV": -3.64, "lower_mark_eV": -6.7, "upper_mark_eV": -1.2}}, "shares_within_0.3_eV_of_the_valence_band_top_percent": {"O 2p": 53, "Ir 5d": 37, "Cu 3d": 5, "Ac 6d": 1, "Ac 5f": 1, "the rest": 3}, "shares_within_0.3_eV_of_the_conduction_band_bottom_percent": {"Ir 5d": 52, "O 2p": 38, "Cu 3d": 3, "Ac 6d": 3, "Ac 5f": 1, "the rest": 3}, "shares_of_the_highest_filled_state_percent": {"O 2p": 53, "Ir 5d": 37, "Cu 3d": 5, "Ac 5f": 1, "Ac 6d": 1, "the rest": 3}, "shares_of_the_lowest_empty_state_percent": {"Ir 5d": 55, "O 2p": 35, "Cu 3d": 4, "Ac 6d": 3, "Ac 5f": 1, "the rest": 3}}, "ground_state": {"method": "r²SCAN+U", "program": "our DFT code", "energy_above_hull_meV_per_atom": 11, "magnetic_order": "antiferromagnetic"}, "notes_on_the_results": {"notes": ["The remaining notes are on the crystal's structure and ground state.", "The crystal's relaxation began in space group C2/c with 16 atoms in the primitive cell, and didn't keep that symmetry.", "Against the structure on which the magnetic orders were first compared, the lowest one's relaxation strains the crystal by up to 5.7% and shifts atoms by up to 0.75 Å.", "The electrons with a U may settle in several states, and this is the lowest that a search found in this cell.", "The crystal has moments on Ir, which has no U, and in our tests on such compounds the gap in r²SCAN+U was typically a third of HSE06's."]}, "run_times": {"this_property": ["Our DFT code, r²SCAN+U single point with density of states (32 atoms, 75 k-points, 480-point k-mesh for the density of states, spin-polarised): 8.6 min on 16 vCPUs (Intel Xeon)."]}}